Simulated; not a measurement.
{"formula": "CsF", "space_group": "Fm-3m", "property": "the volume at which its energy is least, and the bulk modulus", "method": {"name": "AFQMC on the volume, starting from the crystal as relaxed in r²SCAN", "program": "Our DFT code; VASP 6.6.1", "by_quantity": ["bulk modulus: AFQMC, under hydrostatic pressure; in a supercell of 8 atoms, carried to the infinite crystal by the RPA", "volume: AFQMC; in a supercell of 8 atoms, carried to the infinite crystal by the RPA"], "in_general": "Auxiliary-field quantum Monte Carlo (AFQMC), without a constraint, in a supercell of up to 168 electrons, carried to the infinite crystal by Hartree–Fock and the random-phase approximation (RPA). It takes three volumes, without vibrations. For twelve simple crystals its volumes lay 0.9% above the measurements in Goldzak et al. (2022) on average, and r²SCAN's 1.2%. Its bulk moduli missed by 2% (at most 8%), and r²SCAN's by 3%. Our DFT code does the random walk, with harder atomic datasets than a ground state's, at their own cutoff. VASP gives Hartree–Fock and the RPA. Our own scripts choose the supercells, extrapolate in the basis and the k-mesh, and add the parts.", "caveats": ["Our DFT code calculated the energy by auxiliary-field quantum Monte Carlo (AFQMC) at 24.57, 27.16 and 30.02 Å³ per atom, in a supercell of 8 atoms at one k-point, with a basis made from PBEsol's orbitals. VASP carried it to the infinite crystal by the random-phase approximation (RPA) on Hartree–Fock orbitals.", "The errors are judged from the walk's noise, and from our tests on other crystals against measurements and in larger supercells."]}, "notes": ["Our DFT code calculated the energy by auxiliary-field quantum Monte Carlo (AFQMC) at 24.57, 27.16 and 30.02 Å³ per atom, in a supercell of 8 atoms at one k-point, with a basis made from PBEsol's orbitals. VASP carried it to the infinite crystal by the random-phase approximation (RPA) on Hartree–Fock orbitals.", "The errors are judged from the walk's noise, and from our tests on other crystals against measurements and in larger supercells. The curve's shape is r²SCAN's: the volume takes only its slope from AFQMC, and the bulk modulus its curvature too."], "structure": {"cell": {"a": 6.012}, "sites": [["Cs", "4a", 0, 0, 0], ["F", "4b", 0.5, 0.5, 0.5]], "relaxed_in": "r²SCAN", "starting_structure": "a measured one from the Crystallography Open Database"}, "values": {"volume_by_AFQMC_in_Å³_per_atom": 26.27, "correction_by_AFQMC_to_the_volume_in_%": -3.3, "bulk_modulus_by_AFQMC_in_GPa": 28}, "notes_on_the_results": {"notes": ["Volume by AFQMC: 26.27 ± 0.35 Å³ per atom, with the atoms at rest, which is 3.3% smaller than r²SCAN's 27.16. That makes a = 5.946 ± 0.026 Å.", "Bulk modulus by AFQMC: 28 ± 3 GPa, at that volume. On the same path r²SCAN gives 26 GPa, at its own volume.", "From the smallest volume to the largest, AFQMC's energy changes by 26 meV per atom, and r²SCAN's by −5. Of AFQMC's, Hartree–Fock gives −100, the RPA's correlation 92 and the walk 34.", "Found in the same way, and set against r²SCAN's, the volume with Hartree–Fock alone is far over 5% larger, and with the RPA on Hartree–Fock orbitals it is about the same."], "on_the_method": {"uncertainty_of_the_calculation": {"bulk modulus": "3.0 GPa", "volume": "0.35 Å³ per atom"}}}, "run_times": {"this_calculation": ["Our DFT code, PBEsol ground state (2 atoms, 4×4×4 k-mesh): 2 s on 4 vCPUs (Intel Xeon).", "Our DFT code, r²SCAN relaxation in a fixed cell, 3 runs (2 atoms, 9×9×9 k-mesh, 1 step): 2 to 7 s each on 4 vCPUs (Intel Xeon), summing to 15 s.", "Our DFT code, free-projection AFQMC energy with its PBEsol orbitals, 3 runs (8 atoms, 1 k-point, 64 correlated electrons, 208 orbitals): from 6.5 min (statistical error of 1.0 meV per atom) to 13 min (statistical error of 0.9 meV per atom) on 32 vCPUs, summing to 32 min."]}}